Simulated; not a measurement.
{"formula": "AgIn4AlTe8", "space_group": "P-42m", "property": "band gap", "method": {"name": "HSE06, without phonons or spin–orbit coupling, but for the values that name the coupling", "program": "dft", "known_error": "In our tests on 80 compounds of Cu or Ag, HSE06 missed the measured gap by 0.35 eV on average, and was usually too narrow."}, "notes": ["The change that spin–orbit coupling makes to the gap is from HSE06 made self-consistent with it."], "structure": {"cell": {"a": 6.226, "c": 12.391}, "sites": [["Ag", "1a", 0, 0, 0], ["In", "4m", 0, 0.5, 0.2494], ["Al", "1b", 0.5, 0.5, 0.5], ["Te", "4n", 0.2373, 0.2373, 0.3963], ["Te", "4n", 0.2709, 0.2709, 0.8852]], "relaxed_in": "r²SCAN+rVV10", "starting_structure": "a calculated one, made by putting other elements into a structure from the Materials Project or the Crystallography Open Database and relaxing it with the learned potential PET-OMat"}, "values": {"band_gap_eV": 1.21, "gap_type": "direct", "valence_top_at": "Γ", "conduction_bottom_at": "Γ", "least_direct_gap_eV": 1.21, "band_gap_with_spin_orbit_eV": 1.0, "least_direct_gap_with_spin_orbit_eV": 1.0}, "ground_state": {"method": "r²SCAN+rVV10", "program": "dft", "energy_above_hull_meV_per_atom": 8, "band_gap_eV": 0.8, "band_gap_with_spin_orbit_eV": 0.66, "magnetic_order": "none"}, "notes_on_the_results": {"notes": ["The valence bands are as high at A, to within 0.01 eV."]}, "run_times": {"this_property": ["HSE06 single point with band energies (14 atoms, 75 k-points, bands at 5 k-points): 39 s on 32 vCPUs (AMD EPYC).", "HSE06 single point with band energies (14 atoms, 8 k-points, bands at 1 k-point): 16 s on 16 vCPUs (AMD EPYC).", "HSE06 single point (14 atoms, 75 k-points): 31 s on 32 vCPUs (AMD EPYC).", "HSE06+SOC single point with band energies (14 atoms, 8 k-points, bands at 1 k-point): 38 s on 32 vCPUs (AMD EPYC).", "Together these used 62 vCPU-minutes."]}}